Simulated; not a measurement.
{"formula": "RbPO2F2", "space_group": "Pnma", "property": "Seebeck coefficient against doping and temperature", "of": {"carriers": "electrons"}, "method": {"name": "Boltzmann equation at a constant relaxation time, on HSE06's bands with spin–orbit coupling, as our own script fitted them to its levels and r²SCAN's", "program": "The DFT code and BoltzTraP2 26.3.1", "known_error": "In our only tests with gaps over 1 eV in r²SCAN, on three oxides and TiCoSb, whose gaps reach 2.2 eV, it fell short of all 14 measured coefficients, typically by a third."}, "notes": ["BoltzTraP2 interpolated the bands from 80 k-points that symmetry leaves distinct, and misses further points near the edges by about 1 meV.", "Each mass is that of one parabolic band with as many electrons and the same conductivity or Seebeck coefficient.", "The values without an axis are for grains of all orientations side by side.", "While one sign of carrier conducts, the coefficient depends on how the relaxation time changes with energy, and not on its length. The second set of values has scattering in proportion to the density of states, which in doped crystals missed measurements by more, nearly always falling short, and sometimes had the wrong sign.", "The highest power factor is sought among the dopings of 10¹⁷ to 10²¹ per cm³ that give the coefficient the carriers' own sign, and leave the Fermi level within 0.5 eV of the gap.", "Doping only moves the Fermi level in the static crystal's bands, which is crude at 10²¹ per cm³. Phonon drag and polarons are left out, and whether the crystal can be so doped or so heated isn't calculated.", "The remaining notes are on the crystal's structure and ground state.", "The gap in r²SCAN is typically 20 to 30% too narrow, by our tests."], "caution": "Some of these results are doubtful; see the notes after them.", "values": {"net_doping_per_cm3": [1e+18, 1e+19, 1e+20, 1e+21], "seebeck_coefficient_microvolt_per_K": {"300 K": [-412, -220, -72, null], "600 K": [-501, -306, -129, null], "900 K": [-554, -358, -172, null]}, "seebeck_coefficient_with_scattering_by_density_of_states_microvolt_per_K": {"300 K": [-363, -177, -49, null], "600 K": [-454, -260, -94, null], "900 K": [-506, -310, -131, null]}, "seebeck_coefficient_by_axis_microvolt_per_K": {"a": {"300 K": [-412, -220, -72, null], "600 K": [-502, -306, -129, null], "900 K": [-555, -358, -172, null]}, "b": {"300 K": [-412, -220, -72, null], "600 K": [-501, -306, -129, null], "900 K": [-555, -358, -172, null]}, "c": {"300 K": [-411, -220, -72, null], "600 K": [-501, -305, -129, null], "900 K": [-554, -357, -172, null]}}, "conductivity_over_relaxation_time_1e18_per_ohm_m_s": {"300 K": [0.053, 0.53, 5.1, null], "600 K": [0.052, 0.52, 5.1, null], "900 K": [0.051, 0.51, 5.0, null]}, "conductivity_over_relaxation_time_by_axis_1e18_per_ohm_m_s": {"a": {"300 K": [0.056, 0.55, 5.4, null], "600 K": [0.055, 0.55, 5.4, null], "900 K": [0.054, 0.54, 5.3, null]}, "b": {"300 K": [0.05, 0.5, 4.9, null], "600 K": [0.049, 0.49, 4.8, null], "900 K": [0.048, 0.48, 4.7, null]}, "c": {"300 K": [0.053, 0.52, 5.1, null], "600 K": [0.052, 0.52, 5.1, null], "900 K": [0.051, 0.51, 5.0, null]}}, "fermi_level_above_the_conduction_band_bottom_eV": {"300 K": [-0.06, 0.01, 0.14, null], "600 K": [-0.17, -0.05, 0.13, null], "900 K": [-0.31, -0.12, 0.1, null]}, "conductivity_mass_in_electron_masses": {"300 K": [0.53, 0.54, 0.55, null], "600 K": [0.54, 0.55, 0.56, null], "900 K": [0.55, 0.56, 0.56, null]}, "seebeck_mass_in_electron_masses": {"300 K": [0.53, 0.53, 0.53, null], "600 K": [0.53, 0.53, 0.53, null], "900 K": [0.54, 0.54, 0.54, null]}, "highest_power_factor_over_relaxation_time_1e10_W_per_m_K2_s": {"300 K": 3.1, "600 K": 8.5, "900 K": 15}, "doping_at_that_power_factor_per_cm3": {"300 K": 4e+19, "600 K": 9e+19, "900 K": 2e+20}, "seebeck_coefficient_at_that_power_factor_microvolt_per_K": {"300 K": -129, "600 K": -134, "900 K": -128}, "gap_of_these_bands_eV": 7.3}, "structure": {"cell": {"a": 7.932, "b": 6.562, "c": 7.727}, "sites": [["Rb", "4c", 0.1347, 0.25, 0.1415], ["P", "4c", 0.117, 0.25, 0.6836], ["O", "8d", 0.1165, 0.0529, 0.7757], ["F", "4c", 0.2677, 0.25, 0.5506], ["F", "4c", 0.4712, 0.25, 0.955]], "relaxed_in": "r²SCAN", "starting_structure": "a measured one from the Crystallography Open Database"}, "ground_state": {"method": "r²SCAN", "program": "dft", "energy_above_hull_meV_per_atom": 0, "magnetic_order": "none"}, "notes_on_the_results": {"notes": ["The bands are r²SCAN's, corrected by a fit to HSE06's own levels at 38 k-points. Near the edges the fit misses a point that is left out of it by about 1 meV, on average.", "The bands have a gap of 7.30 eV, against a gap of 6.17 eV in r²SCAN with spin–orbit coupling.", "Within 0.3 eV of their bottom, the conduction bands have minima at Γ (one valley).", "A null Seebeck coefficient at one doping is where the Fermi level would lie over 0.5 eV beyond the gap, which wasn't calculated."]}, "run_times": {"this_property": ["r²SCAN+SOC single point with band energies, 4 runs (24 atoms, 24 k-points): from 17 s (bands at 8 k-points) to 59 s (bands at 61 k-points) on 16 vCPUs (AMD EPYC), summing to 2.3 min.", "Gaussian-process model of a hybrid's correction to the bands, 3 runs: 1 to 2 s each on 4 vCPUs (AMD EPYC), summing to 4 s.", "HSE06+SOC single point with band energies, 5 runs (24 atoms, 3×3×3 k-mesh, bands at 6 k-points, light settings): 92 to 98 s each on 32 vCPUs (AMD EPYC), summing to 7.9 min.", "BoltzTraP2, band interpolation and Boltzmann transport (24 atoms, 11 bands, 80 irreducible k-points): 3 s on 4 vCPUs (AMD EPYC).", "BoltzTraP2, band interpolation and search for valleys (24 atoms, 11 bands, 80 irreducible k-points): 2 s on 4 vCPUs (AMD EPYC).", "Together these used 4.8 vCPU-hours."]}}